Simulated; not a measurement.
{"formula": "PdInIrO6", "space_group": "P-31c", "property": "magnetic moments under pressure", "method": {"name": "r²SCAN, from cells of slightly less and more volume with the shape and atoms relaxed, at 0 K", "program": "dft", "known_error": "In our tests of r²SCAN on three strongly magnetic metals, the net moment's fall with pressure was within 12% of the measured one in two of them, but three times too small in YFe₂, and in 29 crystals whose d ln m/d ln V was 1 or more, another meta-GGA found no magnetic order in half, and typically differed by a factor of two in the rest."}, "notes": ["The values leave out spin–orbit coupling.", "The remaining notes are on the crystal's structure and ground state.", "Without a U, r²SCAN can turn an insulating oxide or halide with moments into a metal.", "The magnetic orders were compared without spin–orbit coupling, which is strong on Ir, and can change which is lowest.", "r²SCAN can give a metal moments that are too large, or that the real one lacks, and can choose the wrong order."], "caution": "The crystal's structure or ground state is in some doubt; see the notes after the results.", "values": {"log_moment_slope_with_log_volume": 0.36, "hydrostatic_bulk_modulus_GPa": 167}, "structure": {"cell": {"a": 5.157, "c": 9.037}, "sites": [["Pd", "2c", "1/3", "2/3", 0.25], ["In", "2b", 0, 0, 0], ["Ir", "2d", "2/3", "1/3", 0.25], ["O", "12i", 0.0063, 0.3576, 0.6327]], "relaxed_in": "r²SCAN", "starting_structure": "a calculated one from the Alexandria database"}, "ground_state": {"method": "r²SCAN", "program": "dft", "energy_above_hull_meV_per_atom": 106, "magnetic_order": "antiferromagnetic", "kind_of_order_is_decided_in_this_method": false}, "notes_on_the_results": {"notes": ["With 2% less and more volume (steps of 0.02 in ln V), and the shape and atoms relaxed, in the same magnetic order, the pressure changes by +3.51 and −3.19 GPa, which is a bulk modulus of 167 GPa. Each 1% of volume changes a by 0.17% and c by 0.65%.", "The integral of the spin density's size, which is 0.22 μB per atom, changes by −0.73% when squeezed and by +0.72% when stretched, so d ln m/d ln V is 0.36.", "The remaining notes are on the crystal's structure and ground state.", "The magnetic order is undecided, since the lowest states are too close to rank with confidence.", "The Ir ions lie on a symmetry axis and, by a rough count from the net moment, may have their d level partly filled. Uniform strains that split it led to no clearly lower state, but no run started from a Jahn–Teller distortion that alternates from ion to ion. So r²SCAN could have missed a gap that needs such a distortion, or an order of the orbitals or charges.", "Spin–orbit coupling takes the ground state's density of states at the Fermi level from 0.26 to 0.00 per eV per atom."]}, "run_times": {"this_property": ["r²SCAN relaxation in a fixed cell, 5 runs (18 atoms, 600 k-points, spin-polarised): from 33 s (1 step) to 68 s (4 steps) on 16 vCPUs (AMD EPYC), summing to 4.2 min."]}}